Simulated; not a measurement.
{"formula": "C4H14Cl2NO8Sm", "space_group": "P2_1", "property": "dielectric response", "method": {"name": "r²SCAN perturbation theory for the field, and r²SCAN+rVV10 finite displacements for the vibrations, at 0 K", "program": "our DFT code", "known_error": "In our tests against measurements, in r²SCAN, electronic permittivities of main-group and closed-shell compounds were typically 4% too high (65 crystals), and static ones under 20 were 4% off (85, mostly measured at room temperature); in oxides with 4f in the core, three electronic ones were within 7% and four static ones under 30 were 1 to 22% off, but no tested crystal was molecular or hydrogen-bonded."}, "notes": ["Harmonic stretches of bonds to H lie several per cent above the real ones.", "Any group that turns in the real crystal, and would add to the static permittivity, is held here in one orientation.", "The indices and the reflectance, at normal incidence, hold well below the gap and above the vibrations, and the polarisability is by Clausius and Mossotti's relation. A single permittivity is a mean over directions, and the single index and the reflectance follow from the mean electronic permittivity. The principal indices are listed lowest first, and the birefringence is their spread.", "Tensors have x along a and y in the plane of a and b, and a Born tensor is that of the atom at its site's listed position, with a row for each direction of the field. An element's sites are numbered in the structure's order.", "The listed frequencies are harmonic, at Γ and transverse, with each degenerate set given once. Stability away from Γ wasn't calculated.", "The static permittivity is for a cell that keeps its shape, so it leaves out any part from a piezoelectric strain.", "The remaining notes are on the crystal's structure and ground state.", "Sm is calculated as trivalent, with its 4f electrons held in the core, so their moment and levels are left out. Its PAW file is pslibrary's, regenerated with an added f projector that was set by agreement with VASP.", "Sm's empty 4f level may really lie below the conduction band, and narrow the gap.", "The gap in r²SCAN+rVV10 is usually too narrow, unless a real 4f level lies inside it."], "caution": "Some of these results are doubtful; see the notes after them.", "values": {"static_permittivity": 5.52, "electronic_permittivity": 2.55, "ionic_permittivity": 2.98, "refractive_index": 1.6, "principal_refractive_indices": [1.57, 1.593, 1.623], "birefringence": 0.052, "reflectance_below_the_gap": 0.053, "electronic_polarisability_Å3_per_formula_unit": 24.7, "static_permittivity_tensor": [[5.4, 0, -0.12], [0, 5.82, 0], [-0.12, 0, 5.35]], "electronic_permittivity_tensor": [[2.54, 0, -0.02], [0, 2.47, 0], [-0.02, 0, 2.63]], "born_charges_e": [{"site": "N", "mean": -0.72, "tensor": [[-0.84, 0.05, 0.02], [-0.04, -0.6, 0.02], [0.05, -0.01, -0.73]]}, {"site": "H1", "mean": 0.51, "tensor": [[0.84, 0.22, 0.39], [0.17, 0.24, 0.12], [0.34, 0.15, 0.44]]}, {"site": "H2", "mean": 0.52, "tensor": [[0.48, 0.09, -0.31], [0.03, 0.32, -0.15], [-0.27, -0.18, 0.76]]}, {"site": "H3", "mean": 0.07, "tensor": [[0.05, 0.02, 0.03], [-0.05, 0.07, 0.01], [0.02, 0.04, 0.08]]}, {"site": "H4", "mean": 0.6, "tensor": [[0.71, 0.03, -0.57], [0.04, 0.37, -0.03], [-0.52, -0.02, 0.73]]}, {"site": "H5", "mean": 0.54, "tensor": [[0.66, -0.3, 0.23], [-0.27, 0.49, -0.09], [0.16, -0.12, 0.45]]}, {"site": "H6", "mean": 0.58, "tensor": [[0.77, 0.35, 0.37], [0.31, 0.47, 0.21], [0.28, 0.17, 0.51]]}, {"site": "H7", "mean": 0.46, "tensor": [[0.41, 0.11, -0.07], [0.12, 0.66, -0.08], [-0.15, -0.07, 0.3]]}, {"site": "H8", "mean": 0.67, "tensor": [[0.32, 0.05, 0.45], [0.03, 0.32, -0.01], [0.35, 0.03, 1.36]]}, {"site": "H9", "mean": 0.06, "tensor": [[0.07, 0.01, -0.05], [-0.02, 0.12, 0.07], [-0.04, 0.07, -0.01]]}, {"site": "H10", "mean": 0.6, "tensor": [[0.41, 0.33, -0.29], [0.25, 0.77, -0.41], [-0.19, -0.34, 0.61]]}, {"site": "H11", "mean": 0.59, "tensor": [[1.1, -0.18, 0.16], [-0.13, 0.39, 0.02], [0.12, 0.03, 0.28]]}, {"site": "H12", "mean": 0.6, "tensor": [[0.34, -0.35, -0.25], [-0.27, 0.93, 0.4], [-0.17, 0.31, 0.54]]}, {"site": "H13", "mean": 0.15, "tensor": [[0.15, -0.08, 0.06], [-0.07, 0.21, 0.05], [0.02, 0.04, 0.09]]}, {"site": "H14", "mean": 0.6, "tensor": [[0.71, -0.16, 0.35], [-0.05, 0.47, -0.1], [0.34, -0.16, 0.63]]}, {"site": "Sm", "mean": 4.11, "tensor": [[3.88, 0.08, -0.12], [0.04, 4.13, 0.08], [0.23, -0.34, 4.32]]}, {"site": "C1", "mean": 0.24, "tensor": [[0.24, -0.38, -0.3], [-0.13, 0.46, 0.07], [-0.27, 0.03, 0.04]]}, {"site": "C2", "mean": -0.18, "tensor": [[-0.26, -0.1, 0], [-0.14, -0.34, -0.21], [0.04, 0, 0.06]]}, {"site": "C3", "mean": 1.79, "tensor": [[1.46, -0.9, 0.07], [-1.13, 1.78, 0.73], [0.04, 0.87, 2.13]]}, {"site": "C4", "mean": 1.84, "tensor": [[1.21, 0.54, -0.64], [0.54, 1.41, 0.97], [-0.86, 0.62, 2.89]]}, {"site": "O1", "mean": -1.33, "tensor": [[-1.33, -0.02, -0.04], [-0.04, -1.03, 0.08], [0.08, -0.03, -1.64]]}, {"site": "O2", "mean": -1.24, "tensor": [[-1.3, 0.24, -0.01], [0.11, -1.35, -0.39], [-0.08, -0.23, -1.06]]}, {"site": "O3", "mean": -1.18, "tensor": [[-1.23, -0.33, -0.02], [-0.21, -1.28, 0.28], [-0.06, 0.3, -1.03]]}, {"site": "O4", "mean": -1.19, "tensor": [[-1.58, 0.18, -0.06], [0.02, -0.88, 0.12], [-0.03, 0.1, -1.13]]}, {"site": "O5", "mean": -1.47, "tensor": [[-0.93, 0.25, 0.01], [0.14, -1.09, -0.76], [-0.36, -0.57, -2.4]]}, {"site": "O6", "mean": -1.6, "tensor": [[-0.91, -0.32, 0.07], [-0.56, -1.95, -0.9], [-0.17, -1.08, -1.93]]}, {"site": "O7", "mean": -1.61, "tensor": [[-1.6, 0.84, -0.06], [1.07, -2.17, -0.29], [0.15, -0.67, -1.07]]}, {"site": "O8", "mean": -1.61, "tensor": [[-1.08, -0.13, 0.66], [-0.04, -0.92, -0.54], [0.98, -0.15, -2.83]]}, {"site": "Cl1", "mean": -1.22, "tensor": [[-1.58, 0.09, 0.08], [0.07, -0.93, 0.01], [0.12, -0.06, -1.14]]}, {"site": "Cl2", "mean": -1.18, "tensor": [[-1.18, 0.13, -0.16], [0.07, -1.08, 0.06], [-0.13, 0.06, -1.29]]}], "infrared_active_frequencies_cm-1": [35, 36, 47, 58, 59, 66, 70, 89, 90, 93, 93, 104, 106, 106, 113, 114, 117, 124, 125, 131, 131, 135, 140, 147, 149, 153, 155, 155, 159, 163, 163, 171, 173, 187, 194, 200, 207, 213, 222, 227, 230, 230, 232, 239, 239, 242, 246, 263, 264, 285, 286, 298, 298, 310, 314, 323, 328, 330, 332, 352, 354, 362, 368, 376, 377, 403, 408, 435, 437, 501, 503, 509, 511, 523, 534, 545, 552, 558, 564, 570, 571, 576, 578, 595, 597, 625, 627, 633, 644, 658, 660, 662, 672, 674, 678, 685, 695, 697, 700, 703, 709, 820, 823, 868, 870, 915, 916, 948, 951, 1003, 1004, 1068, 1069, 1123, 1124, 1145, 1147, 1241, 1242, 1316, 1318, 1335, 1339, 1367, 1370, 1413, 1415, 1449, 1450, 1456, 1457, 1487, 1489, 1567, 1576, 1580, 1598, 1602, 1610, 1614, 1615, 1619, 1622, 1623, 1632, 1637, 1647, 1661, 1671, 3023, 3024, 3054, 3054, 3084, 3086, 3166, 3169, 3254, 3257, 3299, 3307, 3354, 3356, 3400, 3400, 3434, 3438, 3454, 3455, 3482, 3485, 3502, 3512, 3547, 3548, 3580, 3596], "permittivity_that_each_adds": [0.02, 0.1, 0.01, 0.0, 0.01, 0.0, 0.04, 0.01, 0.04, 0.19, 0.0, 0.02, 0.0, 0.01, 0.15, 0.03, 0.0, 0.04, 0.14, 0.0, 0.06, 0.14, 0.15, 0.07, 0.0, 0.01, 0.0, 0.02, 0.21, 0.02, 0.0, 0.12, 0.09, 0.0, 0.02, 0.0, 0.08, 0.0, 0.05, 0.03, 0.0, 0.07, 0.09, 0.01, 0.04, 0.0, 0.08, 0.03, 0.0, 0.01, 0.03, 0.0, 0.02, 0.01, 0.0, 0.0, 0.0, 0.01, 0.02, 0.0, 0.0, 0.01, 0.0, 0.05, 0.0, 0.01, 0.0, 0.07, 0.02, 0.0, 0.01, 0.0, 0.01, 0.0, 0.03, 0.0, 0.02, 0.01, 0.01, 0.0, 0.02, 0.01, 0.01, 0.0, 0.01, 0.0, 0.0, 0.01, 0.02, 0.0, 0.01, 0.01, 0.03, 0.02, 0.0, 0.0, 0.0, 0.01, 0.0, 0.0, 0.0, 0.0, 0.0, 0.0, 0.0, 0.0, 0.0, 0.0, 0.0, 0.0, 0.0, 0.0, 0.0, 0.0, 0.0, 0.0, 0.0, 0.0, 0.0, 0.0, 0.0, 0.0, 0.0, 0.0, 0.0, 0.01, 0.0, 0.0, 0.01, 0.01, 0.0, 0.01, 0.0, 0.0, 0.0, 0.0, 0.0, 0.03, 0.01, 0.01, 0.0, 0.0, 0.0, 0.0, 0.0, 0.01, 0.0, 0.0, 0.0, 0.0, 0.0, 0.0, 0.0, 0.0, 0.0, 0.0, 0.01, 0.0, 0.01, 0.0, 0.01, 0.0, 0.0, 0.01, 0.0, 0.01, 0.0, 0.0, 0.0, 0.0, 0.0, 0.0, 0.0, 0.0, 0.01, 0.0, 0.0], "other_optical_frequencies_cm-1": [], "highest_polar_longitudinal_frequency_cm-1": 3597}, "structure": {"cell": {"a": 9.019, "b": 7.321, "c": 9.201, "beta": 91.35}, "sites": [["N", "2a", 0.156, 0.0162, 0.2838], ["H", "2a", 0.0613, 0.0211, 0.2182], ["H", "2a", 0.1228, 1.0145, 0.3903], ["H", "2a", 0.1569, 0.7349, 0.2577], ["H", "2a", 0.1667, 0.4221, 0.2597], ["H", "2a", 0.1839, 0.7203, 0.6525], ["H", "2a", 0.1706, 0.0345, 0.6852], ["H", "2a", 0.2212, 0.1289, 0.2672], ["H", "2a", 0.2194, 0.4095, 0.0978], ["H", "2a", 0.2066, 0.8813, 0.0184], ["H", "2a", 0.2443, 0.5835, 0.7702], ["H", "2a", 0.2391, 0.3486, 0.4854], ["H", "2a", 0.2331, 0.1751, 0.7984], ["H", "2a", 0.3402, 0.7175, 0.068], ["H", "2a", 0.3837, 0.2609, 0.5584], ["Sm", "2a", 0.4837, 0.8846, 0.717], ["C", "2a", 0.2376, 0.8458, 0.2499], ["C", "2a", 0.2967, 0.8516, 0.0969], ["C", "2a", 0.3575, 0.8114, 0.3666], ["C", "2a", 0.4191, 0.9905, 0.0764], ["O", "2a", 0.254, 0.4043, 0.2001], ["O", "2a", 0.2617, 0.073, 0.7361], ["O", "2a", 0.2747, 0.6768, 0.7004], ["O", "2a", 0.3426, 0.3178, 0.4703], ["O", "2a", 0.3534, 0.9016, 0.4813], ["O", "2a", 0.4483, 0.0998, 0.1791], ["O", "2a", 0.4517, 0.6895, 0.3388], ["O", "2a", 0.4849, 0.9897, 0.9577], ["Cl", "2a", 0.0088, 0.3976, 0.425], ["Cl", "2a", 0.1253, 0.3962, 0.8969]], "relaxed_in": "r²SCAN+rVV10", "starting_structure": "a measured one from the Crystallography Open Database"}, "ground_state": {"method": "r²SCAN+rVV10", "program": "our DFT code", "energy_above_hull_meV_per_atom": 59, "magnetic_order_without_4f_moments": "none"}, "notes_on_the_results": {"notes": ["Light that passes straight through the layers has indices of 1.570 and 1.622, which differ by 0.051.", "For a field straight across the layers the static permittivity is 5.40. Of the 2.98 that the ions add to the mean permittivity, 0.21 comes from the vibration at 159 cm⁻¹ (kinetic energy 32% Cl, 28% O and 23% Sm). The lowest vibration that adds 0.1 or more is at 93 cm⁻¹ (43% Cl and 42% O), and adds 0.19. The polar vibrations' mean frequency, weighted by what each adds and taken over inverse squares, is 122 cm⁻¹. That leaves out those under 36 cm⁻¹, which together add only 0.02.", "The lowest optical vibration's kinetic energy is 76% O and 12% Cl, and the highest one's 93% H.", "The lowest vibration at Γ, at 35 cm⁻¹, is too near zero to tell whether the crystal would distort.", "The remaining notes are on the crystal's structure and ground state.", "Its volume ends 5% smaller than in the measured structure from which it began. The calculation leaves out thermal and zero-point expansion."]}, "run_times": {"this_property": ["Our DFT code, r²SCAN+rVV10 finite-difference Γ-point phonons with their ground state (60 atoms, 16 k-points): 2.0 h on 16 vCPUs (AMD EPYC).", "Our DFT code, r²SCAN DFPT permittivity and Born charges with their ground state (60 atoms, 16 k-points): 6.1 min on 16 vCPUs (Intel Xeon).", "Together these used 33 vCPU-hours."]}}